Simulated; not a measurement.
{"formula": "Ca5Po4Se", "space_group": "Immm", "property": "effective masses", "method": {"name": "r²SCAN+rVV10 without spin–orbit coupling or phonons, as the bare bands' conductivity masses, averaged over each edge's carriers at 300 K", "program": "The DFT code and BoltzTraP2 26.3.1", "known_error": "Without spin–orbit coupling, masses in compounds of Tl, Pb, Bi, Po or At can be far off, and in our tests on two lead chalcogenides were about four times the measured ones or more."}, "notes": ["A carrier's mass is the harmonic mean over directions.", "The distance to the next band is the least at one k-point, among the states within 0.1 eV of the edge.", "Spin–orbit coupling on its heavy atoms can change the masses markedly.", "Coordinates of k are in the reciprocal axes of the conventional cell.", "The remaining notes are on the crystal's structure and ground state.", "Nearly all the compounds of Po from which the hull is built are copies of like elements' compounds, so a missing competing phase is likelier than usual.", "Without spin–orbit coupling, the gap in r²SCAN+rVV10 of a compound of Pb, Bi or Po can be far wider than the real one, as it is in PbTe and Bi₂Te₃.", "With spin–orbit coupling a gap in r²SCAN+rVV10 is usually too narrow, so it needn't be nearer the real one than the gap without."], "structure": {"cell": {"a": 4.496, "b": 6.406, "c": 22.634}, "sites": [["Ca", "2a", 0, 0, 0], ["Ca", "4i", 0, 0, 0.2027], ["Ca", "4i", 0, 0, 0.4105], ["Po", "4j", 0.5, 0, 0.0997], ["Po", "4j", 0.5, 0, 0.3049], ["Se", "2d", 0.5, 0, 0.5]], "relaxed_in": "r²SCAN+rVV10", "starting_structure": "a guess, made by putting other elements into another crystal's structure, with its cell estimated from like compounds, by learned potentials and a fit to DFT's volumes"}, "values": {"electron_mass_mₑ": 0.41, "electron_masses_by_direction_mₑ": {"along b": 0.33, "along a": 0.41, "along c": 0.55}, "electron_density_of_states_mass_mₑ": 0.97, "effective_density_of_conduction_states_at_300_K_per_cm3": 2.4e+19, "conduction_bottom_at": "zone-boundary point k = (0.5, 0, 0.5)", "distance_to_the_next_conduction_band_eV": 0.09, "hole_mass_mₑ": 0.38, "hole_masses_by_direction_mₑ": {"along a": 0.19, "along c": 0.76, "along b": 0.76}, "hole_density_of_states_mass_mₑ": 0.44, "effective_density_of_valence_states_at_300_K_per_cm3": 7.2e+18, "valence_top_at": "Γ", "distance_to_the_next_valence_band_eV": 0.1}, "ground_state": {"method": "r²SCAN+rVV10", "program": "dft", "energy_above_hull_meV_per_atom": 28, "magnetic_order": "none"}, "run_times": {"this_property": ["r²SCAN+rVV10 single point with band energies (10 atoms, 25 k-points, bands at 40 k-points): 61 s on 4 vCPUs (Intel Xeon).", "r²SCAN+rVV10 single point with band energies, 5 runs (10 atoms, 25 k-points): from 28 s (bands at 140 k-points) to 80 s (bands at 320 k-points) on 16 vCPUs (Intel Xeon), summing to 3.6 min.", "BoltzTraP2, band interpolation and Boltzmann transport (10 atoms, 5 bands, 654 irreducible k-points): 17 s on 4 vCPUs (AMD EPYC).", "Together these used 63 vCPU-minutes."]}}